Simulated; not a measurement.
{"formula": "Sr3CaMg8", "space_group": "R3m", "property": "relaxed structure and formation energy", "method": {"name": "r²SCAN", "program": "dft", "known_error": "On alloys and other crystals with few anions or none in our tests, it missed measured formation enthalpies by 0.05 eV per atom and volumes by 1.5% on average. Its competing phases and elements may have used any of our builds. Put on one zero, their energies agreed within 0.13 meV per atom in nine of ten, but about one magnetic run in fifty ended in another state."}, "notes": ["A learned potential took the relaxation's first steps, and DFT finished it. No distortion of lower symmetry was looked for, except any that an order of spins or orbitals brings, so the crystal may be unstable against one.", "The hull is built from a list of measured and predicted phases of these elements, in the same method. Most of those were relaxed by a learned potential and then loosely by DFT, which in a few left the potential's cell as it was.", "The states at the Fermi level are averaged over about 0.1 eV.", "A label such as Sr1 counts that element's sites, in the structure's order.", "The formation energy is relative to fcc Sr (ferromagnetic in r²SCAN, unlike the real metal; the moments lower that metal by about 8 meV per Sr atom), fcc Ca and hcp Mg.", "Our list of phases has no other structure of this formula, so none was compared."], "values": {"formation_energy_eV_per_atom": -0.109, "energy_above_hull_meV_per_atom": 7, "cohesive_energy_eV_per_atom": 1.87, "band_gap_eV": 0.0, "states_at_fermi_level_per_eV_per_atom": 0.75, "unenhanced_sommerfeld_coefficient_mJ_per_K2_per_mol_of_atoms": 1.76, "density_g_per_cm3": 2.24, "volume_Å3_per_atom": 30.67, "magnetic_order": "none", "dimensions_of_bonding": 3, "is_polar": true, "nearest_neighbours_Å": {"Mg–Mg": 3.16, "Sr–Mg": 3.69, "Ca–Mg": 3.71}, "neighbours": {"Sr1": "12 Mg (3 at 3.69 and 9 at 3.74 Å), 3 Ca at 3.90 Å and 1 Sr at 3.93 Å", "Sr2": "12 Mg (3 at 3.74, 6 at 3.75 and 3 at 3.78 Å) and 4 Sr (3 at 3.92 and 1 at 3.93 Å)", "Sr3": "12 Mg (6 at 3.74, 3 at 3.75 and 3 at 3.80 Å), 1 Ca at 3.89 Å and 3 Sr at 3.92 Å", "Ca": "12 Mg (3 at 3.71, 6 at 3.73 and 3 at 3.74 Å) and 4 Sr (1 at 3.89 and 3 at 3.90 Å)", "Mg1": "6 Mg (3 at 3.16 and 3 at 3.18 Å), 3 Sr at 3.74 Å and 3 Ca at 3.74 Å [icosahedron]", "Mg2": "6 Mg at 3.21 Å and 6 Sr (3 at 3.74 and 3 at 3.75 Å) [icosahedron]", "Mg3": "6 Mg at 3.16 to 3.21 Å, 4 Sr (1 at 3.69, 2 at 3.74 and 1 at 3.78 Å) and 2 Ca at 3.73 Å [icosahedron]", "Mg4": "6 Mg (3 at 3.18 and 3 at 3.21 Å), 1 Ca at 3.71 Å and 5 Sr (2 at 3.74, 2 at 3.75 and 1 at 3.80 Å) [icosahedron]"}, "lowest_mixture_of_other_formulas": [{"formula": "SrMg2", "space_group": "P6_3/mmc", "share_of_atoms": 0.75, "formation_energy_eV_per_atom": -0.111, "structure_is_from": "the Materials Project"}, {"formula": "CaMg2", "space_group": "P6_3/mmc", "share_of_atoms": 0.25, "formation_energy_eV_per_atom": -0.131, "structure_is_from": "the Materials Project"}], "energy_above_that_mixture_meV_per_atom": 7}, "structure": {"cell": {"a": 6.383, "c": 31.292}, "sites": [["Sr", "3a", 0, 0, 0], ["Sr", "3a", 0, 0, 0.1256], ["Sr", "3a", 0, 0, 0.502], ["Ca", "3a", 0, 0, 0.6262], ["Mg", "3a", 0, 0, 0.3132], ["Mg", "3a", 0, 0, 0.8135], ["Mg", "9b", 0.1664, 0.8336, 0.8977], ["Mg", "9b", 0.1674, 0.8326, 0.3958]], "relaxed_in": "r²SCAN", "before_relaxation": {"source": "a calculated one from the Alexandria database", "space_group": "R3m", "cell": {"a": 6.38, "c": 31.278}, "sites": [["Sr", "3a", 0, 0, 0], ["Sr", "3a", 0, 0, 0.1258], ["Sr", "3a", 0, 0, 0.5022], ["Ca", "3a", 0, 0, 0.6263], ["Mg", "3a", 0, 0, 0.3133], ["Mg", "3a", 0, 0, 0.8138], ["Mg", "9b", 0.1664, 0.8336, 0.8979], ["Mg", "9b", 0.1675, 0.8325, 0.3959]]}}, "notes_on_the_results": {"notes": ["The relaxed crystal is itself among the listed phases, one from Alexandria.", "No moments survive from a start with parallel spins."]}, "run_times": {"relaxation_and_ground_state": ["The learned potential PET-MAD, first guess at the structure, which DFT may not use (12 atoms): 14 s on 4 vCPUs (AMD EPYC).", "r²SCAN single point, 4 runs (12 atoms): from 16 s (108 k-points, light settings) to 38 s (36 k-points, spin-polarised) on 4 vCPUs (AMD EPYC), summing to 1.7 min.", "r²SCAN relaxation (12 atoms, 108 k-points, 4 steps): 11 s on 16 vCPUs (AMD EPYC).", "r²SCAN single point with band energies (12 atoms, 108 k-points, bands at 88 k-points): 16 s on 16 vCPUs (AMD EPYC).", "Together these used 15 vCPU-minutes."]}}